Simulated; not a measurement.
{"formula": "Fe2GaAl", "space_group": "I4/mmm", "property": "orbital make-up of the electronic states", "method": {"name": "r²SCAN, with Löwdin's projections of the states", "program": "our DFT code", "known_error": "In our tests on 61 crystals, our DFT code and VASP agreed within 0.05 eV on a centre and 1 point on a share nine times in ten, but another choice of orbitals often changes a share by 10 to 60% of itself, and typically moves a centre by 0.1 eV, or by 0.3 for an early metal's d and 0.7 for a metal's p."}, "notes": ["Our DFT code projects the states on free atoms' orbitals, made orthogonal by Löwdin's method, and our own script averages over energy, so counts and shares are approximate.", "A shell's centre is the mean energy of the middle 80% of its filled states, over all its element's atoms, and its marks are the means around their 10% and 90% points. Its count includes its share of the bonds, so a formally empty shell has one too.", "Energies are from the Fermi level, and states are counted down to −12 eV, or −17 for Ga 4s, Ga 4p and Al 3p. A shell may have gaps between its marks, so its centre is a mean and needn't be a level. Weight in a distant band can pull a mark far out, and the centre too.", "Densities of states are of both spins, and are converged to about 5%, except beside narrow peaks and in dips. Those at the Fermi level are averaged over about 0.1 eV, so beside a steep edge they take in its tail.", "The rest of the states lies in shells that aren't named, such as most elements' outer s, or in no orbital, as between the atoms. Most metals' empty p shells aren't projected on, so their neighbours' counts and shares take in part of that weight.", "The remaining notes are on the crystal's structure and ground state.", "r²SCAN puts the magnetic metals Cr, Fe and Co too low in energy beside many of their compounds, so one that has been made can seem unstable, most of all where that element is among its competing phases.", "r²SCAN can give a metal moments that are too large, or that the real one lacks, and can choose the wrong order."], "structure": {"cell": {"a": 4.397, "c": 5.322}, "sites": [["Fe", "4d", 0, 0.5, 0.25], ["Ga", "2a", 0, 0, 0], ["Al", "2b", 0, 0, 0.5]], "relaxed_in": "r²SCAN", "starting_structure": "a calculated one from the Alexandria database"}, "values": {"filled_shells": {"Fe 3d": {"electrons_per_atom": 6.8, "centre_eV": -2.65, "lower_mark_eV": -4.6, "upper_mark_eV": -0.8}, "Ga 4s": {"electrons_per_atom": 1.1, "centre_eV": -7.76, "lower_mark_eV": -10.3, "upper_mark_eV": -3.4}, "Ga 4p": {"electrons_per_atom": 2.6, "centre_eV": -4.21, "lower_mark_eV": -7.9, "upper_mark_eV": -1.3}, "Al 3p": {"electrons_per_atom": 2.4, "centre_eV": -4.29, "lower_mark_eV": -9.0, "upper_mark_eV": -1.2}}, "states_at_the_fermi_level_per_eV_per_atom": 0.38, "mean_states_per_eV_per_atom_in_ranges_from_the_fermi_level": {"−1.5 to 0 eV": 0.68, "−0.3 to 0 eV": 0.41, "0 to 0.3 eV": 0.43, "0 to 1.5 eV": 0.64}, "shares_at_the_fermi_level_percent": {"Fe 3d": 71, "Ga 4p": 9, "Al 3p": 9, "Ga 4s": 1, "the rest": 10}, "states_at_the_fermi_level_per_eV_per_atom_of_its_element": {"Fe 3d": 0.54, "Ga 4s": 0.01, "Ga 4p": 0.14, "Al 3p": 0.14}}, "ground_state": {"method": "r²SCAN", "program": "our DFT code", "energy_above_hull_meV_per_atom": 80, "magnetic_order": "antiferromagnetic"}, "notes_on_the_results": {"notes": ["Within 1.5 eV of the Fermi level the density of states, per eV and atom and averaged over about 0.1 eV, is highest (1.20) at −1.45 eV. It stays above half of that from −2.88 to −1.07 eV, which reaches beyond those 1.5 eV. Within 1.5 eV of the Fermi level it is lowest (0.38) at −0.05 eV.", "The remaining notes are on the crystal's structure and ground state.", "The crystal's relaxation began in space group Fm-3m with 4 atoms in the primitive cell, and didn't keep that symmetry.", "Another structure of this formula, one built by analogy with a form of Co₂GaAl, in space group P4/mmm, lies 6 meV per atom below the crystal."]}, "run_times": {"this_property": ["Our DFT code, r²SCAN single point with density of states (8 atoms, 448 k-points, 2,925-point k-mesh for the density of states, spin-polarised): 14 s on 16 vCPUs (AMD EPYC)."]}}